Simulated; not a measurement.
{"formula": "LiBa4Bi3O12", "space_group": "Im-3m", "property": "relaxed structure and formation energy", "method": {"name": "r²SCAN", "program": "dft", "known_error": "On oxides and halides in our tests, it missed measured formation enthalpies by 0.07 eV per atom and volumes by 1% on average. Its competing phases and elements may have used any of our builds. Put on one zero, their energies agreed within 0.13 meV per atom in nine of ten, but about one magnetic run in fifty ended in another state."}, "notes": ["A learned potential took the relaxation's first steps, and DFT finished it. No distortion of lower symmetry was looked for, except any that an order of spins or orbitals brings, so the crystal may be unstable against one.", "The values with spin–orbit coupling rest on a further run, with no atom moved. All the others leave it out. In our tests on four compounds of Pb, formation energies lay 0.12 eV per atom below measured enthalpies on average without the coupling, and 0.03 below with it.", "The hull is built from a list of measured and predicted phases of these elements, in the same method. Most of those were relaxed by a learned potential and then loosely by DFT, which in a few left the potential's cell as it was.", "Without spin–orbit coupling, which lowers free atoms of Tl, Pb, Bi and Po, the cohesive energy is too high.", "A label such as O1 counts that element's sites, in the structure's order.", "The formation energy is relative to bcc Li, bcc Ba, rhombohedral Bi and O₂ molecules.", "Our list of phases has no other structure of this formula, so none was compared.", "The relaxed crystal is itself among the listed phases, one from the Materials Project."], "caution": "Some of these results are doubtful; see the notes after them.", "structure": {"cell": {"a": 8.501}, "sites": [["Li", "2a", 0, 0, 0], ["Ba", "8c", 0.25, 0.25, 0.25], ["Bi", "6b", 0, 0.5, 0.5], ["O", "12d", 0.25, 0, 0.5], ["O", "12e", 0.2627, 0, 0]], "relaxed_in": "r²SCAN", "before_relaxation": {"source": "a calculated one from the Materials Project", "space_group": "Im-3m", "cell": {"a": 8.638}, "sites": [["Li", "2a", 0, 0, 0], ["Ba", "8c", 0.25, 0.25, 0.25], ["Bi", "6b", 0, 0.5, 0.5], ["O", "12d", 0.25, 0, 0.5], ["O", "12e", 0.2611, 0, 0]]}}, "values": {"formation_energy_eV_per_atom": -2.0, "energy_above_hull_meV_per_atom": 0, "cohesive_energy_eV_per_atom": 4.53, "band_gap_eV": 0.98, "density_g_per_cm3": 7.43, "volume_Å3_per_atom": 15.36, "magnetic_order": "none", "formation_energy_with_spin_orbit_eV_per_atom": -1.931, "band_gap_with_spin_orbit_eV": 1.01, "dimensions_of_bonding": 3, "is_polar": false, "nearest_neighbours_Å": {"Bi–O": 2.02, "Li–O": 2.23, "Ba–O": 3.01}, "neighbours": {"Li": "6 O at 2.23 Å [LiO₆ octahedron]", "Ba": "12 O at 3.01 Å [BaO₁₂ cuboctahedron]", "Bi": "6 O (2 at 2.02 and 4 at 2.13 Å) [BiO₆ octahedron]", "O1": "2 Bi at 2.13 Å (180° apart) and 4 Ba at 3.01 Å", "O2": "1 Bi at 2.02 Å, 1 Li at 2.23 Å and 4 Ba at 3.01 Å"}, "shortest_distances_of_other_pairs_Å": {"Li–Ba": 3.68, "Ba–Bi": 3.68}, "lowest_mixture_of_other_formulas": [{"formula": "LiBa10Bi9O30", "space_group": "P-1", "share_of_atoms": 0.769, "formation_energy_eV_per_atom": -2.001, "structure_is_by_analogy": true}, {"formula": "BaO2", "space_group": "I4/mmm", "share_of_atoms": 0.139, "formation_energy_eV_per_atom": -2.087, "structure_is_from": "the Materials Project"}, {"formula": "Li3BiO4", "space_group": "P4_2/mnm", "share_of_atoms": 0.092, "formation_energy_eV_per_atom": -1.675, "structure_is_from": "the Materials Project"}], "energy_above_that_mixture_meV_per_atom": -17}, "notes_on_the_results": {"notes": ["Through its 6 O, Li shares faces with 8 Ba, and corners with 6 Bi. Through its 12 O, Ba shares faces with 2 Li, 6 Ba and 6 Bi, and corners with 12 Ba. Through its 6 O, Bi shares faces with 8 Ba, and corners with 2 Li and 4 Bi (Bi–O–Bi 180°).", "No moments survive from a start with parallel spins.", "Whether the band gap is direct is left open, since the calculated cell is nearly 4 copies of a smaller one, whose bands it folds together.", "At its size, the gap in r²SCAN is typically 20 to 40% too narrow, by our tests, and can be under half the real one."]}, "run_times": {"relaxation_and_ground_state": ["r²SCAN single point, 3 runs (20 atoms): from 13 s (5×5×5 k-mesh) to 15 s (3×3×3 k-mesh, spin-polarised) on 4 vCPUs (Intel Xeon), summing to 42 s.", "r²SCAN relaxation (20 atoms, 4×4×4 k-mesh, 3 steps): 28 s on 4 vCPUs (Intel Xeon).", "r²SCAN single point with band energies (20 atoms, 5×5×5 k-mesh, bands at 30 k-points): 12 s on 16 vCPUs (Intel Xeon).", "r²SCAN single point with band energies (20 atoms, 5×5×5 k-mesh, bands at 4 k-points): 16 s on 4 vCPUs (Intel Xeon).", "r²SCAN+SOC single point with band energies (20 atoms, 32 k-points, bands at 7 k-points): 16 s on 16 vCPUs (Intel Xeon).", "Together these used 13 vCPU-minutes."]}}